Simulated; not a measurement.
{"step": "Sc(cyclo[CCHCHCHCH])(Cp)* → Sc(Cp)* + cyclo[CCHCHCHCH]*", "abbreviations": {"Cp": "cyclopentadienyl, C5H5"}, "face": "Al₃Sc(111)", "about": "Part of a network of reactions for the thermal atomic layer deposition of Al3Sc on itself. The slab was cut from the crystal at rev-vdW-DF2's lattice (a = 4.094 Å), and is 7.3 Å thick, with its lowest 50% of atoms held and Al and Sc outermost. In rev-vdW-DF2 it had the lowest surface energy of 9 endings of 5 low-index faces that aren't polar, each in its smallest cell, at chemical potentials midway between those of the film's equilibria with its two neighbouring solids. In rev-vdW-DF2's tests of this slab with Cl, CO and an adatom, a finer k-mesh than the energies' moved an energy of adsorption by up to 0.03 eV (2.3%), a wider cell (where the site was the same) by 0.04 eV (2.8%), and more held layers by 0.11 eV (7.6%), where the percentages are of those energies' mean size.", "method": "Plane-wave PAW DFT in our DFT code. rev-vdW-DF2 made the structures and vibrations, from starts that learned potentials proposed, and r²SCAN+rVV10, optB88-vdW and RPBE are single points on those structures. optB88-vdW is close kin to rev-vdW-DF2, so their agreement shows little, and RPBE has no dispersion, so it binds large fragments too weakly. A star marks what is adsorbed. Each fragment is alone in its cell on a clean face, where a film that grows is crowded and rough. Energies are electronic, with no zero-point energy unless they say so. The slab is Al84Sc28, with its lowest 56 atoms held, in a cell of 2.03 nm² by 25 Å, with a dipole correction. Its k-mesh is 2×2 shifted for structures and 2×2 shifted for energies, which are extrapolated from a Gaussian smearing of 0.2 eV. Each energy had a search for lower electronic states. rev-vdW-DF2's also tested for a magnet, and the other methods have spin only where it found one. Wavenumbers are with the slab held still, so by the reduced mass the stretch of a bond to one of its atoms is too low, by up to about half where that atom is much the lighter. Reactants and products are each at their lowest found, and apart, from runs that aren't among those timed here. Atoms count as bonded within 1.22 times the sum of their covalent radii plus 0.1 Å, and hollows of different stacking aren't told apart.", "search": "The learned potential PET-MAD began 32 scans, and refined the lowest, which it also tried at 24 other places. Another learned potential climbed from 32 copies of the lowest tops. DFT tried 3 of the lowest paths, and a lower one may exist. Moves between sites and conformers are taken to be faster than the step. One calculator jumped between all these structures, which is the likely cause of any warning on its trajectory's energy.", "known_errors": ["Against 15 barriers of small molecules on Ru, Rh, Ir and NiAl, derived from measurements (three are those of functionals that match molecular beams, one of them RPBE), the mean absolute error was 0.41 eV (46% of the mean size) in rev-vdW-DF2, 0.50 (55%) in r²SCAN+rVV10, 0.35 (39%) in optB88-vdW and 0.16 (18%) in RPBE. On average rev-vdW-DF2 put the 7 from the gas 0.56 eV (77%) too low, the 5 splittings on the surface 0.29 eV (31%) too low and the 3 recombinations 0.28 eV (22%) too high. In rev-vdW-DF2, 29 differences between them of over 0.2 eV (0.87 on average) were 58% off, and 86% had the right sign. So rev-vdW-DF2 missed our pass mark (0.2 eV and 25%, with differences under 50% off and 85% right in sign). RPBE met it. Trends between faces are barely tested. No measured case had a halogen, a precursor or a large ligand, or was on Mo or a silicide.", "In all 26 whole reactions that were checked against tabulated enthalpies (of metal halides, carbonyls and RuO₄), all four methods put the way from the gaseous precursor to the film too far uphill, by a mean 1.6 to 1.9 eV a molecule (47% to 57% of the mean size). Their spread doesn't show this error, and how it's shared among the steps is unknown.", "A random 162 steps were searched again on PET-MAD alone, about three times as hard and from another seed. In rev-vdW-DF2 its top was over 0.1 eV lower (about 14% of a typical barrier) in 24, and that much higher in 11. Only 10 of the lower ones were converged saddles that lead to the products, and those were at most 0.5 eV lower.", "As a test of the program alone, VASP made r²SCAN+rVV10 single points on the same structures for 1099 steps of smaller fragments without spin. Its barriers differed from our DFT code's by a mean 0.004 eV (0.6% of their mean size), and by at most 0.03."], "outcome": "The top is a saddle that was converged on DFT's forces, with a negative curvature along its mode. DFT relaxations from its two sides gave the structures before and after it. Those could stop at 0.05 eV/Å, so either may be a shelf and no true minimum. It's the highest point of a path of several stages, not all of which DFT followed.", "top_above_the_reactants_eV": {"rev-vdW-DF2": 1.02, "r²SCAN+rVV10": 1.13, "optB88-vdW": 1.04, "RPBE": 0.98, "range": "0.15 eV, 14% of their mean size (0.11 eV without RPBE)"}, "reaction_energy_eV": {"rev-vdW-DF2": 0.46, "r²SCAN+rVV10": 0.5, "optB88-vdW": 0.48, "RPBE": 0.36, "range": "0.14 eV, 31% of their mean size (0.04 eV without RPBE)", "signs": "agree"}, "rates": {"about": "By transition-state theory, at kT/h over the highest in free energy of the top and the two sides, with no tunnelling, diffusion or count of equivalent paths. Where two fragments meet, a constant is per site, and is to be multiplied by both coverages. The adsorbate's atoms vibrate harmonically on a rigid slab, with imaginary modes and those under 50 cm⁻¹ raised to that, which understates the entropy of what is loosely bound.", "°C": [200, 300, 400], "forward": {"rev-vdW-DF2_zero_point_change_to_the_top_eV": -0.01, "rev-vdW-DF2_prefactor_over_the_top_at_300_°C_per_s": "4.6e+12", "log10_rate_constant_per_s": {"rev-vdW-DF2": [1.9, 3.8, 5.1], "r²SCAN+rVV10": [0.7, 2.8, 4.3], "optB88-vdW": [1.7, 3.7, 5.0], "RPBE": [2.4, 4.2, 5.4], "range": [1.7, 1.4, 1.1], "range_without_RPBE": [1.2, 1.0, 0.8]}}, "backward": {"rev-vdW-DF2_zero_point_change_to_the_top_eV": -0.01, "rev-vdW-DF2_prefactor_over_the_top_at_300_°C_per_s": "2.8e+12", "log10_rate_constant_per_s": {"rev-vdW-DF2": [6.6, 7.6, 8.4], "r²SCAN+rVV10": [5.8, 7.0, 7.8], "optB88-vdW": [6.6, 7.6, 8.4], "RPBE": [5.9, 7.1, 7.9], "range": [0.8, 0.6, 0.6], "range_without_RPBE": [0.8, 0.6, 0.6]}}}, "in_rev-vdW-DF2": {"apart": {"Sc(cyclo[CCHCHCHCH])(Cp)*": "Sc to 3 Al; C to 1 Al and 1 Sc; C to 1 Sc; H to 1 Sc", "Sc(Cp)*": "Sc to 3 Al and 1 Sc", "cyclo[CCHCHCHCH]*": "C to 1 Al and 1 Sc; C to 1 Sc (×4)"}, "along_the_path": {"before": {"eV_against_the_top_on_the_structures_mesh": -0.81, "parting_Sc1–C12_Å": 2.23, "bonded": "Sc to 3 Al and 1 Sc; C to 1 Al and 1 Sc; C to 1 Sc (×4)"}, "top": {"eV_against_the_top_on_the_structures_mesh": 0.0, "parting_Sc1–C12_Å": 3.39, "bonded": "Sc to 3 Al and 1 Sc; C to 1 Al and 1 Sc; C to 1 Sc (×4)"}, "after": {"eV_against_the_top_on_the_structures_mesh": -0.56, "parting_Sc1–C12_Å": 5.12, "bonded": "Sc to 3 Al; C to 1 Al and 1 Sc; C to 1 Sc (×4)"}}, "at_the_top": {"bonds_to_the_slab_Å": {"Sc1–Al(s)": [2.67, 3.24, 3.29], "Sc1–Sc(s)": [3.26], "C12–Al(s)": [2.03], "C12–Sc(s)": [2.44], "C13–Sc(s)": [2.48], "C15–Sc(s)": [2.56], "C17–Sc(s)": [2.57], "C19–Sc(s)": [2.5]}, "own_bonds_Å": {"Sc1–C2": 2.43, "Sc1–C4": 2.45, "C2–C4": 1.41, "Sc1–C6": 2.43, "C4–C6": 1.42, "Sc1–C8": 2.44, "C6–C8": 1.43, "Sc1–C10": 2.43, "C2–C10": 1.43, "C8–C10": 1.42, "C12–C13": 1.44, "C13–C15": 1.43, "C15–C17": 1.41, "C12–C19": 1.45, "C17–C19": 1.42}, "bader_charge_e": -0.69, "bader_charges_e": {"Sc1": 1.39, "C2": -0.17, "C4": -0.14, "C6": -0.22, "C8": -0.15, "C10": -0.18, "C12": -0.81, "C13": -0.26, "C15": -0.14, "C17": -0.13, "C19": -0.22}, "work_function_eV": {"clean": 4.43, "with_it": 3.87}, "d_band_centre_of_the_bonded_atoms_when_clean_eV": 1.96, "largest_move_of_a_slab_atom_Å": 0.36, "wavenumbers_cm-1": "86i 46 57 64 78 81 138 151 162 233 276 290 295 312 366 586 595 596 625 767 768 771 777 805 809 822 823 829 854 860 867 893 986 994 995 1009 1039 1042 1047 1096 1110 1135 1235 1261 1305 1344 1350 1366 1399 1412 1415 2967 3026 3059 3114 3117 3126 3132 3140 3147", "structure_Å": "Sc1 0.00 0.00 2.21; C2 -0.84 0.21 4.49; H3 -0.40 0.96 5.15; C4 -1.95 0.41 3.64; H5 -2.50 1.34 3.51; C6 -2.18 -0.80 2.92; H7 -3.02 -1.00 2.25; C8 -1.23 -1.76 3.38; H9 -1.17 -2.80 3.05; C10 -0.39 -1.13 4.33; H11 0.45 -1.60 4.85; C12 -1.08 3.18 1.74; C13 0.13 3.91 2.04; H14 1.14 3.50 2.07; C15 -0.19 5.21 2.55; H16 0.52 5.96 2.90; C17 -1.59 5.31 2.62; H18 -2.16 6.16 3.00; C19 -2.14 4.08 2.15; H20 -3.20 3.81 2.21; Sc(s) -2.11 -0.70 -0.17; Al(s) -1.50 2.00 0.15; Al(s) 0.09 -2.50 0.07; Al(s) 0.66 0.31 -0.36; Sc(s) -1.00 5.02 0.13"}}, "notes": ["Whatever has over nine atoms other than H is in a wider cell than the rest. Each energy is taken against its own cell's clean slab."], "run_times": ["a search for a fragment's poses with the learned potential PET-MAD (132 atoms): 1,389 s on 16 vCPUs (AMD EPYC).", "a search for a step's saddles with the learned potential PET-MAD (132 atoms): 3,381 s on 16 vCPUs (AMD EPYC).", "rev-vdW-DF2 search for a saddle and its ends in our DFT code, with the learned potential PET-MAD choosing the steps, 2 runs (132 atoms): 1,212 to 1,387 s each on 16 vCPUs (AMD EPYC).", "rev-vdW-DF2 relaxation of a slab in our DFT code (112 atoms): 53 s on 16 vCPUs (AMD EPYC).", "rev-vdW-DF2 single point on a slab in our DFT code, with a search for lower electronic states, 3 runs (112 to 132 atoms): 30 to 324 s each on 16 vCPUs (AMD EPYC).", "r²SCAN+rVV10 single point on a slab in our DFT code, with a search for lower electronic states, 2 runs (112 to 132 atoms): 126 to 132 s each on 16 vCPUs (AMD EPYC).", "optB88-vdW single point on a slab in our DFT code, with a search for lower electronic states, 2 runs (112 to 132 atoms): 43 to 71 s each on 16 vCPUs (AMD EPYC).", "RPBE single point on a slab in our DFT code, with a search for lower electronic states, 2 runs (112 to 132 atoms): 31 to 37 s each on 16 vCPUs (AMD EPYC).", "searches for saddles and their ends with a learned potential, and not DFT (132 atoms): 31 s on one shared H100.", "rev-vdW-DF2 force constants of an adsorbate by finite differences in our DFT code, 4 runs (132 atoms): 596 to 844 s each on 16 vCPUs (AMD EPYC)."]}